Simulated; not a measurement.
{"formula": "YNb3S6", "space_group": "P6_3/mcm", "property": "dielectric response", "method": {"name": "r²SCAN perturbation theory, at 0 K", "program": "dft", "known_error": "In our tests against measurements, in r²SCAN, electronic permittivities over 5, in transition metals' compounds, were typically 16% too high (12 crystals), and static ones under 20 in those compounds were 13% off (10, mostly measured at room temperature)."}, "notes": ["In our tests on crystals that have gaps under 1.5 eV and no Pb or Bi, the electronic permittivity was up to 40% off.", "The indices and the reflectance, at normal incidence, hold well below the gap and above the vibrations, and the polarisability is by Clausius and Mossotti's relation. A single permittivity is a mean over directions, and the single index and the reflectance follow from the mean electronic permittivity. The principal indices are listed lowest first, and the birefringence is their spread.", "Tensors have x along a and y in the plane of a and b, and a Born tensor is that of the atom at its site's listed position, with a row for each direction of the field. An element's sites are numbered in the structure's order.", "The listed frequencies are harmonic, at Γ and transverse, with each degenerate set given once. Stability away from Γ wasn't calculated."], "caution": "Some of these results are doubtful; see the notes after them.", "values": {"static_permittivity": 14.7, "electronic_permittivity": 11.9, "ionic_permittivity": 2.73, "refractive_index": 3.46, "principal_refractive_indices": [2.777, 3.75, 3.75], "birefringence": 0.973, "reflectance_below_the_gap": 0.304, "electronic_polarisability_Å3_per_formula_unit": 37.9, "static_permittivity_tensor": [[15.7, 0, 0], [0, 15.7, 0], [0, 0, 12.6]], "electronic_permittivity_tensor": [[14.1, 0, 0], [0, 14.1, 0], [0, 0, 7.71]], "born_charges_e": [{"site": "Y", "mean": 4.66, "tensor": [[3.08, 0, 0], [0, 3.08, 0], [0, 0, 7.81]]}, {"site": "Nb1", "mean": -0.43, "tensor": [[-0.28, 0, 0], [0, -0.28, 0], [0, 0, -0.72]]}, {"site": "Nb2", "mean": -0.1, "tensor": [[-0.16, 0.17, 0], [-0.17, -0.16, 0], [0, 0, 0.03]]}, {"site": "S", "mean": -0.67, "tensor": [[-0.75, 0, -0.59], [0, -0.07, 0], [-0.68, 0, -1.19]]}], "infrared_active_frequencies_cm-1": [112, 181, 182, 213, 213, 331, 340, 342, 373, 414], "permittivity_that_each_adds": [0.83, 0.85, 0.03, 0.15, 0.57, 0.0, 0.07, 0.0, 0.1, 0.13], "other_optical_frequencies_cm-1": [55, 100, 110, 172, 172, 181, 203, 208, 208, 253, 254, 282, 288, 306, 307, 311, 312, 334, 334, 336, 338, 340, 342, 345, 377, 397, 405, 426], "highest_polar_longitudinal_frequency_cm-1": 427}, "structure": {"cell": {"a": 5.821, "c": 13.78}, "sites": [["Y", "2b", 0, 0, 0], ["Nb", "2a", 0, 0, 0.25], ["Nb", "4c", "1/3", "2/3", 0.25], ["S", "12k", 0.3374, 0, 0.136]], "relaxed_in": "r²SCAN", "starting_structure": "a guess, made by putting other elements into another crystal's structure, and relaxing or resizing it with learned potentials"}, "ground_state": {"method": "r²SCAN", "program": "dft", "energy_above_hull_meV_per_atom": 0, "magnetic_order": "none"}, "notes_on_the_results": {"notes": ["The k-mesh may be coarse for the vibrations. It wasn't refined further, since a small error in their forces would change the static permittivity by under 4%.", "The least direct gap is only 0.95 eV in r²SCAN, whose gaps are usually too narrow, so the electronic permittivity and the figures that grow with it may be too large. In our tests r²SCAN's ε∞ was 7% above measurement in GaAs, but 29% in Cu₂O, whose band edge has d states.", "Of the 2.73 that the ions add to the mean permittivity, 0.85 comes from the vibration at 181 cm⁻¹ (kinetic energy 50% Y, 26% S and 24% Nb), 0.83 from that at 112 cm⁻¹ (70% Y, 18% Nb and 12% S) and 0.57 from that at 213 cm⁻¹ (58% Nb, 31% Y and 11% S). The polar vibrations' mean frequency, weighted by what each adds and taken over inverse squares, is 157 cm⁻¹.", "The lowest optical vibration's kinetic energy is 61% Nb and 39% S, and the highest one's 69% S and 31% Nb.", "The structure's symmetry forbids piezoelectricity.", "The remaining notes are on the crystal's structure and ground state.", "At its size, the gap in r²SCAN is typically 20 to 40% too narrow, by our tests, and can be under half the real one."]}, "run_times": {"this_property": ["r²SCAN DFPT Γ-point phonons, permittivity and Born charges with their ground state (20 atoms, 81 k-points, further k-points of its own for the field's response): 1.7 min on 16 vCPUs (AMD EPYC)."]}}